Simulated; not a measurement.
{"material": "amorphous Ta₂Ti₂O₉ on monolayer MoS₂", "family": "amorphous insulators on monolayer channels", "design": {"channel": "MoS2", "host": "Ta", "guest": "Ti", "share": 0.5, "nitrogen": 0}, "what": "one periodic stack of amorphous Ta₂Ti₂O₉ and monolayer MoS₂, with two interfaces", "formula": "Mo12Ta18Ti18H8O85S24", "method": "A stack is periodic, with one perfect trigonal prismatic sheet of 12 formula units between the two faces of a film of the insulator. The film was melted and quenched alone by the learned potential PET-MAD, with every mass set to 25 u, and four hydrogens on each face, which extra anions balance (two H₂O in an oxide). Restraints kept it within 21 Å, the anions apart, and each hydrogen on an anion near its face. That potential, with D3's dispersion, laid the sheet on the film and set the stack's height. Then r²SCAN+rVV10 relaxed its atoms for up to about eight steps at Γ, and r²SCAN at one other k-point lined up the sheet and the film's middle by the potentials at their atoms. The insulator's edges are medians over 6 cells of the glass alone, which PET-MAD quenched and r²SCAN relaxed. They are from PBE0 with 1/ε∞ of exact exchange, in one snapshot of PET-MAD's zero-point and 300 K vibrations. The sheet is cut from the 2H crystal, as r²SCAN+rVV10 relaxes that. Its edges are the free sheet's in HSE06, each moved as spin–orbit coupling moves r²SCAN's. The code is our DFT code, but for the crystal, the spin–orbit shifts and the glass's ε∞, which are VASP's.", "check_against_measurements": {"summary": "This method failed its check, against 20 barriers for holes by photoemission on MoS₂ and WS₂ of one or more layers. A change of insulator was 1.31 eV off (root mean square), where 0.5 was allowed and predicting no change gives 1.28. The values were 1.0 eV off, and the worst, one each of TiO₂ and ZnO, 2.5 eV. Three changes of channel on silica were 0.95 eV off, against 0.57. Six conduction edges by internal photoemission were from 0.4 eV too low to 1.4 eV too high. These figures are from before hydrogen was tethered to the anions in the melt. The channel's gap, which the barrier for electrons subtracts, is unchecked, as are the density, the permittivity and the bonds.", "properties": {}}, "caveats": ["The barriers rest on the dipoles of the film's faces, which the potential and the assumed amount of hydrogen set, and the standard errors leave that out. The potential feels no long-range field, and nothing keeps a film unpolarised. So a stack's barriers are for the film's middle, between faces whose own can differ by 2 eV. An insulator that is grown on a sheet may meet it quite differently, and its screening of the sheet's gap isn't included.", "A stack has a gap if r²SCAN gives it over 0.3 eV at its one k-point. The others are averaged in, and the mean is unsound if they are the majority.", "By our own rule, a cell is partly crystallised if its cations' strongest Bragg peak is over half a perfect crystal's. Glassy ones have 0.15 to 0.4 of it, and some lie between.", "The hybrid's gaps of these glasses can miss those of real films by about 2 eV either way. Silica's is 9.9 eV against a measured 8.9 (Afanas'ev and Stesmans, 2000).", "The quick quench leaves defects in some films, such as molecules of water, or silicon with under four anions."], "against_photoemission": "This very pair wasn't compared. In the check's TiO₂ on monolayer MoS₂, the barrier for holes is within 0.1 eV of one group's measured value. In the check's TiO₂ on multilayer MoS₂, the barrier for holes is 2.49 eV above one group's measured value. Those two groups' measurements conflict by about 2.5 eV, once the calculated change with thickness is allowed for. This design may miss by another amount.", "this_stack": {"electron_barrier_ev": 0.657, "hole_barrier_ev": 2.408, "r2scan_gap_at_one_k_point_ev": 1.825}, "mean_of_all_stacks": {"electron_barrier_ev": 0.649, "hole_barrier_ev": 2.414, "percent_with_a_gap": 100.0}, "partly_crystallised": false, "strongest_bragg_peak_of_the_cations": 0.224, "closest_pair_across_without_hydrogen": {"atoms": "S–O", "angstrom": 3.01}, "hydrogens_on_no_anion": 0, "oxygens_with_two_or_more_hydrogens": 2, "quench_ps": 14.1, "structure_from_learned_potential": {"lattice_angstrom": [[11.0, 0.0, 0.0], [-5.5, 9.526, 0.0], [0.0, 0.0, 23.878]], "sites_fractional": [["Mo", 0.1909, 0.6855, 0.0626], ["S", 0.8582, 0.3537, 0.9975], ["S", 0.8567, 0.351, 0.1281], ["Mo", 0.3576, 0.0198, 0.0625], ["S", 0.0235, 0.6856, 0.998], ["S", 0.0256, 0.686, 0.1283], ["Mo", 0.1903, 0.1858, 0.0635], ["S", 0.8584, 0.8506, 0.9979], ["S", 0.8582, 0.8539, 0.128], ["Mo", 0.3574, 0.5205, 0.0636], ["S", 0.0258, 0.187, 0.9973], ["S", 0.0229, 0.1857, 0.128], ["Mo", 0.5246, 0.8524, 0.0613], ["S", 0.191, 0.5186, 0.9979], ["S", 0.19, 0.5193, 0.1282], ["Mo", 0.5251, 0.3527, 0.0638], ["S", 0.1892, 0.0183, 0.9983], ["S", 0.1915, 0.0193, 0.1284], ["Mo", 0.6911, 0.6856, 0.0634], ["S", 0.3588, 0.3553, 0.9998], ["S", 0.3575, 0.3533, 0.1287], ["Mo", 0.8592, 0.0194, 0.0617], ["S", 0.5244, 0.6845, 0.9976], ["S", 0.5242, 0.6879, 0.1279], ["Mo", 0.6914, 0.1872, 0.0619], ["S", 0.3569, 0.8526, 0.9968], ["S", 0.3596, 0.8542, 0.1264], ["Mo", 0.8577, 0.5184, 0.0636], ["S", 0.5235, 0.1866, 0.9977], ["S", 0.5249, 0.1853, 0.1279], ["Mo", 0.0242, 0.852, 0.0635], ["S", 0.6913, 0.5187, 0.9989], ["S", 0.6914, 0.5195, 0.1291], ["Mo", 0.0236, 0.3522, 0.0628], ["S", 0.6922, 0.0203, 0.9964], ["S", 0.6922, 0.0208, 0.1252], ["O", 0.1366, 0.3895, 0.4812], ["Ta", 0.9045, 0.3001, 0.6056], ["O", 0.3912, 0.1118, 0.806], ["O", 0.9717, 0.9641, 0.2822], ["Ta", 0.688, 0.9509, 0.6019], ["O", 0.8315, 0.0958, 0.6524], ["Ti", 0.2205, 0.3501, 0.7392], ["O", 0.2037, 0.6463, 0.6925], ["O", 0.1227, 0.0396, 0.5849], ["O", 0.8991, 0.758, 0.8103], ["Ti", 0.4322, 0.9684, 0.7917], ["O", 0.9628, 0.7334, 0.5698], ["Ti", 0.9725, 0.2927, 0.2957], ["O", 0.3029, 0.7754, 0.2475], ["O", 0.1488, 0.7103, 0.3336], ["O", 0.34, 0.0004, 0.563], ["O", 0.5303, 0.0622, 0.4762], ["O", 0.6858, 0.868, 0.7795], ["O", 0.7726, 0.8984, 0.8763], ["Ti", 0.3387, 0.0113, 0.4762], ["O", 0.3704, 0.6362, 0.5556], ["O", 0.7149, 0.2724, 0.6416], ["O", 0.1912, 0.24, 0.6718], ["Ti", 0.6091, 0.0353, 0.2968], ["O", 0.436, 0.1763, 0.654], ["O", 0.8429, 0.8255, 0.4609], ["O", 0.2033, 0.992, 0.3067], ["O", 0.734, 0.1448, 0.5614], ["O", 0.6446, 0.9055, 0.5245], ["O", 0.1784, 0.6356, 0.4766], ["Ta", 0.3129, 0.574, 0.4856], ["O", 0.1445, 0.8876, 0.6723], ["O", 0.1866, 0.2766, 0.3941], ["Ti", 0.3971, 0.3877, 0.3846], ["O", 0.2116, 0.8223, 0.7791], ["O", 0.419, 0.6167, 0.661], ["O", 0.8586, 0.1143, 0.7711], ["Ta", 0.5382, 0.1394, 0.6018], ["O", 0.5176, 0.0627, 0.732], ["O", 0.1152, 0.9972, 0.7941], ["O", 0.9194, 0.7157, 0.3613], ["O", 0.144, 0.2668, 0.8084], ["O", 0.9418, 0.6383, 0.729], ["O", 0.9894, 0.1969, 0.571], ["Ta", 0.8513, 0.7795, 0.2947], ["Ti", 0.5446, 0.7597, 0.3747], ["O", 0.1391, 0.8573, 0.4867], ["Ta", 0.0162, 0.2784, 0.425], ["O", 0.9235, 0.9048, 0.7133], ["O", 0.8371, 0.3638, 0.7652], ["O", 0.4195, 0.7854, 0.7724], ["O", 0.1762, 0.711, 0.5856], ["O", 0.6415, 0.5966, 0.8799], ["O", 0.6391, 0.8545, 0.6797], ["Ta", 0.9829, 0.7992, 0.4338], ["O", 0.0971, 0.5165, 0.8157], ["Ta", 0.2996, 0.8997, 0.3245], ["O", 0.108, 0.2449, 0.2784], ["O", 0.901, 0.1022, 0.4662], ["O", 0.3256, 0.5373, 0.7596], ["Ti", 0.8496, 0.9664, 0.4089], ["O", 0.3962, 0.456, 0.4616], ["Ta", 0.9666, 0.3254, 0.7973], ["Ti", 0.8137, 0.9806, 0.7167], ["O", 0.8155, 0.2714, 0.4457], ["O", 0.7372, 0.8103, 0.3535], ["O", 0.343, 0.3354, 0.5621], ["O", 0.8672, 0.2143, 0.8631], ["O", 0.0556, 0.3412, 0.7255], ["O", 0.2985, 0.2018, 0.8911], ["O", 0.1444, 0.4218, 0.6115], ["Ti", 0.6904, 0.0572, 0.4816], ["Ti", 0.2192, 0.653, 0.7655], ["O", 0.6133, 0.1558, 0.361], ["O", 0.5231, 0.9584, 0.6181], ["O", 0.4775, 0.855, 0.3366], ["O", 0.7494, 0.5555, 0.6447], ["O", 0.9183, 0.6649, 0.2596], ["O", 0.0164, 0.3918, 0.3658], ["O", 0.5723, 0.0071, 0.8433], ["Ti", 0.159, 0.8931, 0.5971], ["O", 0.4574, 0.0344, 0.2739], ["O", 0.3488, 0.2797, 0.7551], ["O", 0.9341, 0.4352, 0.5482], ["O", 0.3198, 0.9501, 0.3997], ["O", 0.9145, 0.6111, 0.4645], ["Ta", 0.81, 0.4614, 0.6981], ["Ta", 0.7317, 0.7405, 0.828], ["O", 0.7913, 0.1744, 0.2767], ["O", 0.9517, 0.4477, 0.6582], ["Ta", 0.485, 0.3683, 0.5088], ["O", 0.4649, 0.5607, 0.3561], ["O", 0.6086, 0.6219, 0.7644], ["O", 0.0065, 0.4607, 0.2644], ["Ti", 0.7705, 0.6642, 0.5849], ["O", 0.6047, 0.3457, 0.88], ["O", 0.4413, 0.714, 0.438], ["O", 0.7551, 0.8158, 0.5973], ["Ta", 0.1635, 0.2249, 0.5969], ["Ti", 0.2451, 0.1657, 0.8176], ["O", 0.6091, 0.9018, 0.2443], ["O", 0.8054, 0.4432, 0.3485], ["O", 0.6243, 0.3709, 0.7328], ["Ti", 0.2601, 0.6038, 0.6246], ["Ti", 0.4685, 0.2106, 0.7314], ["O", 0.0468, 0.9832, 0.395], ["Ta", 0.5085, 0.6981, 0.7302], ["Ta", 0.0376, 0.6247, 0.5246], ["Ta", 0.0461, 0.8371, 0.7451], ["O", 0.9427, 0.1273, 0.3602], ["Ti", 0.7477, 0.0318, 0.839], ["Ta", 0.1368, 0.1266, 0.3297], ["O", 0.6961, 0.7166, 0.2464], ["O", 0.3419, 0.254, 0.3305], ["O", 0.5626, 0.372, 0.4251], ["Ta", 0.698, 0.3144, 0.401], ["Ti", 0.9732, 0.5769, 0.3095], ["O", 0.6363, 0.5425, 0.5338], ["O", 0.5665, 0.2706, 0.544], ["O", 0.3447, 0.1726, 0.4738], ["O", 0.6729, 0.9484, 0.4148], ["H", 0.3994, 0.8051, 0.2362], ["H", 0.6683, 0.9505, 0.2125], ["H", 0.6475, 0.7721, 0.2448], ["H", 0.2522, 0.6744, 0.2517], ["H", 0.6251, 0.4983, 0.8787], ["H", 0.2765, 0.2609, 0.9136], ["H", 0.5064, 0.2755, 0.8807], ["H", 0.6481, 0.3167, 0.8515]]}, "structure_after_r2scan": {"lattice_angstrom": [[11.0, 0.0, 0.0], [-5.5, 9.526, 0.0], [0.0, 0.0, 23.878]], "sites_fractional": [["Mo", 0.2358, 0.7158, 0.0631], ["S", 0.9032, 0.3835, 0.9976], ["S", 0.9022, 0.3818, 0.1288], ["Mo", 0.403, 0.05, 0.0637], ["S", 0.0691, 0.7161, 0.9981], ["S", 0.0696, 0.7152, 0.1291], ["Mo", 0.2361, 0.2157, 0.0638], ["S", 0.9038, 0.8814, 0.9979], ["S", 0.902, 0.8826, 0.1289], ["Mo", 0.4028, 0.5501, 0.0634], ["S", 0.0705, 0.2163, 0.9977], ["S", 0.0687, 0.2153, 0.1287], ["Mo", 0.5702, 0.8828, 0.0622], ["S", 0.2358, 0.5492, 0.9978], ["S", 0.2356, 0.5491, 0.1288], ["Mo", 0.5701, 0.3829, 0.0637], ["S", 0.2353, 0.048, 0.999], ["S", 0.2363, 0.0494, 0.1297], ["Mo", 0.736, 0.7157, 0.0633], ["S", 0.4034, 0.3836, 0.9989], ["S", 0.4032, 0.3835, 0.1291], ["Mo", 0.9037, 0.0491, 0.0626], ["S", 0.5695, 0.7156, 0.9974], ["S", 0.5692, 0.7169, 0.128], ["Mo", 0.7363, 0.2168, 0.0627], ["S", 0.4023, 0.8832, 0.9976], ["S", 0.4048, 0.8831, 0.1276], ["Mo", 0.9029, 0.5491, 0.0637], ["S", 0.5686, 0.216, 0.998], ["S", 0.5705, 0.2164, 0.129], ["Mo", 0.0694, 0.8821, 0.0642], ["S", 0.7369, 0.5489, 0.9983], ["S", 0.7364, 0.5497, 0.1292], ["Mo", 0.069, 0.3823, 0.0632], ["S", 0.7369, 0.0501, 0.9971], ["S", 0.7374, 0.0501, 0.1272], ["O", 0.127, 0.3782, 0.4831], ["Ta", 0.8876, 0.2885, 0.606], ["O", 0.3765, 0.1026, 0.806], ["O", 0.9573, 0.9573, 0.283], ["Ta", 0.6729, 0.9382, 0.6022], ["O", 0.8155, 0.0827, 0.6528], ["Ti", 0.2064, 0.3413, 0.737], ["O", 0.1903, 0.6371, 0.6917], ["O", 0.1069, 0.0298, 0.5832], ["O", 0.8863, 0.746, 0.8106], ["Ti", 0.4181, 0.9594, 0.7924], ["O", 0.9478, 0.7227, 0.5694], ["Ti", 0.9635, 0.2922, 0.2972], ["O", 0.2623, 0.7728, 0.2457], ["O", 0.1346, 0.7053, 0.339], ["O", 0.3248, 0.9911, 0.5639], ["O", 0.5137, 0.047, 0.4792], ["O", 0.6676, 0.8558, 0.7804], ["O", 0.7631, 0.8906, 0.8757], ["Ti", 0.3236, 0.0007, 0.4772], ["O", 0.3616, 0.6311, 0.5549], ["O", 0.7006, 0.2596, 0.6422], ["O", 0.1735, 0.224, 0.6712], ["Ti", 0.5993, 0.029, 0.298], ["O", 0.4232, 0.1667, 0.6537], ["O", 0.8297, 0.8123, 0.4607], ["O", 0.1905, 0.985, 0.3074], ["O", 0.7185, 0.1332, 0.5618], ["O", 0.635, 0.8951, 0.5244], ["O", 0.1649, 0.6229, 0.4768], ["Ta", 0.303, 0.5659, 0.4853], ["O", 0.1276, 0.8786, 0.6721], ["O", 0.1746, 0.2626, 0.3963], ["Ti", 0.3867, 0.3777, 0.3848], ["O", 0.1963, 0.8137, 0.7781], ["O", 0.4061, 0.6047, 0.6614], ["O", 0.8423, 0.1036, 0.7713], ["Ta", 0.5223, 0.1263, 0.601], ["O", 0.5016, 0.0507, 0.7317], ["O", 0.102, 0.9918, 0.7928], ["O", 0.897, 0.7017, 0.3609], ["O", 0.1298, 0.2612, 0.8066], ["O", 0.9282, 0.6281, 0.7281], ["O", 0.9739, 0.1875, 0.5716], ["Ta", 0.8383, 0.7719, 0.2935], ["Ti", 0.5311, 0.7498, 0.3733], ["O", 0.1249, 0.8453, 0.4869], ["Ta", 0.0057, 0.2653, 0.4274], ["O", 0.9052, 0.8916, 0.7135], ["O", 0.8265, 0.3545, 0.7653], ["O", 0.4037, 0.7762, 0.7734], ["O", 0.1622, 0.7026, 0.5853], ["O", 0.6258, 0.5869, 0.8799], ["O", 0.6215, 0.8444, 0.6805], ["Ta", 0.9688, 0.7861, 0.4331], ["O", 0.0846, 0.5072, 0.8154], ["Ta", 0.2874, 0.8933, 0.3253], ["O", 0.0958, 0.2389, 0.2809], ["O", 0.8872, 0.0889, 0.4674], ["O", 0.3108, 0.5288, 0.7598], ["Ti", 0.8361, 0.9542, 0.4095], ["O", 0.3864, 0.4476, 0.4621], ["Ta", 0.9575, 0.3159, 0.7977], ["Ti", 0.7966, 0.9689, 0.7174], ["O", 0.8021, 0.2586, 0.447], ["O", 0.7241, 0.8023, 0.3538], ["O", 0.331, 0.3256, 0.5624], ["O", 0.8571, 0.2055, 0.863], ["O", 0.0411, 0.3307, 0.7239], ["O", 0.279, 0.2045, 0.8908], ["O", 0.1372, 0.414, 0.6113], ["Ti", 0.6765, 0.0463, 0.4815], ["Ti", 0.2046, 0.6443, 0.7648], ["O", 0.6009, 0.1479, 0.3634], ["O", 0.5069, 0.945, 0.617], ["O", 0.4626, 0.844, 0.3351], ["O", 0.7342, 0.5423, 0.6451], ["O", 0.9134, 0.6637, 0.259], ["O", 0.0074, 0.3802, 0.3688], ["O", 0.5595, 0.9995, 0.8431], ["Ti", 0.142, 0.8825, 0.5971], ["O", 0.4457, 0.0253, 0.2748], ["O", 0.335, 0.2714, 0.7547], ["O", 0.9206, 0.425, 0.5487], ["O", 0.3105, 0.9453, 0.4004], ["O", 0.9015, 0.5986, 0.464], ["Ta", 0.7969, 0.449, 0.6988], ["Ta", 0.7191, 0.7306, 0.8285], ["O", 0.7813, 0.1759, 0.2803], ["O", 0.9385, 0.4365, 0.6585], ["Ta", 0.4727, 0.3585, 0.5092], ["O", 0.4523, 0.5505, 0.3565], ["O", 0.5952, 0.6123, 0.7645], ["O", 0.0051, 0.4626, 0.267], ["Ti", 0.7562, 0.6519, 0.5858], ["O", 0.6124, 0.3447, 0.8705], ["O", 0.4297, 0.7062, 0.4374], ["O", 0.7392, 0.8023, 0.5996], ["Ta", 0.1496, 0.2156, 0.5962], ["Ti", 0.2334, 0.1607, 0.8176], ["O", 0.6195, 0.9095, 0.246], ["O", 0.7969, 0.4321, 0.3481], ["O", 0.6109, 0.3574, 0.7346], ["Ti", 0.2512, 0.5959, 0.6246], ["Ti", 0.4535, 0.1991, 0.7311], ["O", 0.0332, 0.9708, 0.3952], ["Ta", 0.494, 0.6884, 0.7317], ["Ta", 0.0252, 0.6142, 0.5247], ["Ta", 0.031, 0.828, 0.7461], ["O", 0.9308, 0.1151, 0.3622], ["Ti", 0.7349, 0.0232, 0.8397], ["Ta", 0.1227, 0.1177, 0.3306], ["O", 0.6812, 0.7066, 0.2469], ["O", 0.3293, 0.2457, 0.3309], ["O", 0.552, 0.3636, 0.426], ["Ta", 0.6896, 0.3081, 0.402], ["Ti", 0.9627, 0.5753, 0.3104], ["O", 0.6247, 0.5331, 0.534], ["O", 0.5553, 0.2615, 0.5445], ["O", 0.332, 0.1634, 0.4743], ["O", 0.6597, 0.9407, 0.4141], ["H", 0.3394, 0.8111, 0.2185], ["H", 0.6943, 0.9665, 0.22], ["H", 0.6386, 0.7674, 0.2424], ["H", 0.2115, 0.6709, 0.2435], ["H", 0.6165, 0.4908, 0.8779], ["H", 0.2968, 0.2893, 0.91], ["H", 0.5244, 0.2569, 0.8725], ["H", 0.6581, 0.3398, 0.8365]]}, "definitions": "The barrier for holes is the channel's valence edge less the insulator's, and that for electrons is the insulator's conduction edge less the channel's. By our own rule, the glass's valence edge passes over one filled level for every 20 anions, which in oxides usually puts it 0.2 to 0.7 eV under the highest, and with nitrogen can put it further. Its conduction edge passes over up to as many empty levels that are spread over fewer than ten atoms.", "run_times": ["r²SCAN and HSE06 on the channel in our DFT code, 2 runs (3 to 12 atoms): 8 to 30 s each on 16 vCPUs (AMD EPYC, Intel Xeon).", "melt, quench and vibrations of the glass with PET-MAD, 6 runs (104 atoms): 1,567 to 2,513 s each on 4 vCPUs (AMD EPYC).", "r²SCAN relaxation of the glass in our DFT code, 6 runs (104 atoms): 155 to 322 s each on 16 vCPUs (AMD EPYC, Intel Xeon).", "levels of the glass in our DFT code, once with HSE06 and twice with dielectric-dependent PBE0, 6 runs (104 atoms): 269 to 443 s each on 16 vCPUs (AMD EPYC, Intel Xeon).", "melt and quench of the film with PET-MAD, 16 runs (129 atoms): 1,943 to 2,705 s each on 4 vCPUs (AMD EPYC).", "relaxation of the sheet on the film with PET-MAD and D3, 16 runs (165 atoms): 451 to 727 s each on 4 vCPUs (AMD EPYC).", "r²SCAN+rVV10 relaxation of the stack in our DFT code, 16 runs (165 atoms): 68 to 344 s each on 16 vCPUs (AMD EPYC, Intel Xeon)."]}